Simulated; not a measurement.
{"formula": "EuZn2P2", "space_group": "P-3m1", "property": "relaxed structure and ground state", "method": {"name": "r²SCAN", "program": "dft", "in_general": "The crystal is relaxed with density functional theory in a plane-wave PAW code, using r²SCAN, a meta-GGA functional, with spin. DFT starts from a learned potential's guess (PET-MAD or PET-OMat) where that lies near the starting structure, and from the starting structure too where the guess goes far. A few collinear magnetic orders are tried wherever a moment survives, and the relaxation keeps the starting symmetry unless such an order lowers it. All this is at 0 K, for perfectly ordered crystals, without zero-point energy, spin–orbit coupling, a Hubbard U or long-range dispersion forces.", "caveats": ["r²SCAN can make the volume of a compound of divalent Eu 5% too small. It also binds trivalent Eu too weakly, by about 0.6 eV for each Eu atom beyond its usual error, in our test against measurement."]}, "notes": ["r²SCAN can make the volume of a compound of divalent Eu 5% too small. It also binds trivalent Eu too weakly, by about 0.6 eV for each Eu atom beyond its usual error, in our test against measurement."], "caution": "Some of these results are doubtful; see the notes after them.", "values": {"volume_Å3_per_atom": 19.67, "density_g_per_cm3": 5.82, "formation_energy_eV_per_atom": -0.863, "cohesive_energy_eV_per_atom": 3.24, "band_gap_eV": 0.0, "magnetic_order": "ferromagnetic", "net_spin_moment_μB_per_formula_unit": 7.0, "largest_atomic_spin_moment_μB": 6.79}, "structure": {"cell": {"a": 4.059, "c": 6.89}, "sites": [["Eu", "1a", 0, 0, 0], ["Zn", "2d", "1/3", "2/3", 0.3666], ["P", "2d", "1/3", "2/3", 0.7306]], "relaxed_in": "r²SCAN", "starting_structure": "a calculated one from the Materials Project", "before_relaxation": {"space_group": "P-3m1", "cell": {"a": 4.064, "c": 6.911}, "sites": [["Eu", "1a", 0, 0, 0], ["Zn", "2d", "1/3", "2/3", 0.3659], ["P", "2d", "1/3", "2/3", 0.7298]]}}, "notes_on_the_results": {"notes": ["Relaxed EuZn₂P₂: space group P-3m1, 5 atoms in the primitive cell, 19.67 Å³ per atom, 5.82 g/cm³", "Neighbours: Eu has 6 P at 2.99 Å and 6 Zn at 3.45 Å [EuP₆ octahedron, angles 86 to 94°]. Zn has 4 P (3 at 2.44 and 1 at 2.51 Å), 3 Zn at 2.98 Å and 3 Eu at 3.45 Å [ZnP₄ tetrahedron, angles 106 to 113°]. P has 4 Zn (3 at 2.44 and 1 at 2.51 Å) and 3 Eu at 2.99 Å.", "Formation energy: −0.863 eV per atom, from distorted bcc Eu (space group Cmme, antiferromagnetic in r²SCAN), hcp Zn (space group P6_3/mmc) and black P (space group Cmce; measured enthalpies usually start from red P or else from white P, which lies higher).", "Magnetism: undecided, since the lowest states are too close to rank with confidence. One has opposed spins and no net moment, and the results here are for another, which is ferromagnetic, with a net moment of 7.00 μB per formula unit (μ₀M = 0.830 T). The moments within atomic spheres, whose radii are about 0.4 of each atom's shortest bond and so grow with it, are Eu 6.79 μB.", "This is the lowest state found from seven collinear starts. On the structure relaxed from parallel spins, rougher runs with fewer k-points give the states these energies in meV per Eu, by the share of Eu–Eu pairs that are opposed: parallel, 0; none at 4.06 Å, all at 6.89 Å and none at 7.03 Å, +4.4; 1/3 at 4.06 Å, none at 6.89 Å and 2/3 at 7.03 Å, +15.7; 2/3 at 4.06 Å, none at 6.89 Å and 2/3 at 7.03 Å, +23. With the full k-points, and relaxed only where that promised a gain, the best other state lies 3.6 meV per Eu higher. The list leaves out further states, from +23 up.", "Band gap (r²SCAN): none, as the valence and conduction bands overlap, by at least 0.30 eV. The density of states at the Fermi level, averaged over about 0.1 eV, is 0.13 per eV per atom. Its spin polarisation is 100%, in favour of the majority spin. It is a half-metal: the minority spin has a gap of 1.14 eV, with the Fermi level 0.97 eV above the gap's lower edge. But r²SCAN puts europium's filled 4f states too high, which often closes a gap, and makes what is said of the two spins unreliable. The electrons here nearly fill whole bands, so the real crystal may well be a semiconductor."], "on_the_method": {"caveats": ["The density of states at the Fermi level, averaged over about 0.1 eV, is 0.13 per eV per atom. Its spin polarisation is 100%, in favour of the majority spin. It is a half-metal: the minority spin has a gap of 1.14 eV, with the Fermi level 0.97 eV above the gap's lower edge. But r²SCAN puts europium's filled 4f states too high, which often closes a gap, and makes what is said of the two spins unreliable."]}}, "run_times": {"this_calculation": ["r²SCAN single point, 8 runs (spin-polarised): from 6 s (5 atoms, 375 k-points, light settings) to 20 s (5 atoms, 1,176 k-points) on 4 vCPUs (AMD EPYC), summing to 85 s.", "r²SCAN single point, 6 runs (spin-polarised): from 6 s (10 atoms, 250 k-points, light settings) to 17 s (20 atoms, 144 k-points, light settings) on 16 vCPUs (AMD EPYC), summing to 69 s.", "r²SCAN relaxation (5 atoms, 450 k-points, spin-polarised, 5 steps): 9 s on 16 vCPUs (AMD EPYC).", "r²SCAN single point with band energies, 2 runs (5 atoms, 1,176 k-points, spin-polarised): 12 s (bands at 274 k-points) and 18 s (bands at 915 k-points) on 16 vCPUs (AMD EPYC).", "r²SCAN single point with band energies, 2 runs (5 atoms, 1,176 k-points, spin-polarised): 19 s (bands at 26 k-points) and 19 s (bands at 1 k-point) on 4 vCPUs (AMD EPYC).", "Together these used 37 vCPU-minutes."]}}